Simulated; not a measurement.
{"formula": "LiH2SeI", "space_group": "Pmma", "property": "electric field gradients and quadrupole couplings", "method": {"name": "r²SCAN+rVV10", "program": "dft", "known_error": "In our tests on 74 crystals, 83 quadrupole couplings of various elements lay typically 10% from the measured ones, and within 25% four times in five, though small ones can be far off."}, "notes": ["The gradients are for atoms at rest. Vzz is the tensor's principal value of largest size. A coupling is the size of eQVzz/h, for the isotope's tabulated quadrupole moment Q (Stone, IAEA, INDC(NDS)-0833, 2021).", "Spin–orbit coupling is left out, which can move the gradients at and beside I. In our tests it moved some heavy elements' by next to nothing, and Bi's in Bi₂Se₃ by over half.", "Our tests had no ²H.", "The remaining notes are on the crystal's structure and ground state.", "The gap in r²SCAN+rVV10 is typically 20 to 30% too narrow, by our tests.", "With spin–orbit coupling a gap in r²SCAN+rVV10 is usually too narrow, so it needn't be nearer the real one than the gap without."], "structure": {"cell": {"a": 7.297, "b": 4.261, "c": 6.673}, "sites": [["Li", "2a", 0, 0, 0], ["H", "4k", 0.25, 0.2453, 0.4625], ["Se", "2e", 0.25, 0, 0.3063], ["I", "2f", 0.25, 0.5, 0.8438]], "relaxed_in": "r²SCAN+rVV10", "starting_structure": "a calculated one, made by putting other elements into a structure from the Materials Project or the Crystallography Open Database and relaxing it with the learned potential PET-OMat"}, "values": {"sites": {"Li": {"Vzz_1e21_V_per_m2": 0.022, "asymmetry": 0.27, "isotope": "7Li", "quadrupole_coupling_size_MHz": 0.021, "highest_NQR_line_MHz": 0.011}, "H": {"Vzz_1e21_V_per_m2": 1.58, "asymmetry": 0.15, "isotope": "2H", "quadrupole_coupling_size_MHz": 0.109, "highest_NQR_line_MHz": 0.086}, "Se": {"Vzz_1e21_V_per_m2": -46.3, "asymmetry": 0.53}, "I": {"Vzz_1e21_V_per_m2": -4.97, "asymmetry": 0.49, "Vzz_axis": "along a", "isotope": "127I", "quadrupole_coupling_size_MHz": 82.7, "highest_NQR_line_MHz": 23.8}}}, "ground_state": {"method": "r²SCAN+rVV10", "program": "dft", "energy_above_hull_meV_per_atom": 22, "magnetic_order": "none"}, "notes_on_the_results": {"notes": ["By Löwdin's projections, I's p orbital along the axis of Vzz holds 1.91 electrons, and the two across it 1.87 each on average. These counts move charge from anions to cations, so they compare only between sites with like neighbours, and to about 0.03 electron. In our tests an imbalance of under 0.2 electron followed the gradient poorly."]}, "run_times": {"this_property": ["r²SCAN+rVV10 single point with electric field gradients (10 atoms, 200 k-points): 27 s on 4 vCPUs (Intel Xeon).", "r²SCAN+rVV10 single point (10 atoms, 200 k-points): 19 s on 4 vCPUs (Intel Xeon).", "Together these used 3.1 vCPU-minutes."]}}